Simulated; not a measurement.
{"formula": "CaMo2B6", "space_group": "Immm", "property": "Bader charges", "method": {"name": "r²SCAN, with Bader's analysis of the density", "program": "our DFT code", "known_error": "In our tests on over 100 crystals, our DFT code's and VASP's mean charges of an element differed by 0.01 e in the median, and by about 0.3 e at most, in perchlorates, where our DFT code's match a calculation with all the electrons."}, "notes": ["Sites are numbered by element in the order of the structure's list, and are given only where an element's atoms differ by 0.05 e or more.", "A Bader charge is not an oxidation state: in a salt it's usually smaller, and in an alloy it also counts how the atoms share the space.", "Our own script averages the atoms' charges, and gives any maximum of the density on a bond between two like atoms of a non-metal or metalloid to those atoms.", "Electrons between the atoms, as in an electride, count as an atom's unless the density has a maximum there."], "values": {"mean_charges_e": {"Ca": 1.37, "Mo": 0.91, "B": -0.53}, "charges_of_unlike_sites_e": {"B1": -0.59, "B2": -0.5}, "mean_basin_volumes_Å3": {"Ca": 12.2, "Mo": 12.7, "B": 9.3}}, "structure": {"cell": {"a": 3.117, "b": 7.079, "c": 8.476}, "sites": [["Ca", "2a", 0, 0, 0], ["Mo", "4j", 0.5, 0, 0.3416], ["B", "4h", 0, 0.1575, 0.5], ["B", "8l", 0, 0.2382, 0.3052]], "relaxed_in": "r²SCAN", "starting_structure": "a calculated one from the Alexandria database"}, "ground_state": {"method": "r²SCAN", "program": "our DFT code", "energy_above_hull_meV_per_atom": 77, "magnetic_order": "none"}, "run_times": {"this_property": ["Our DFT code, r²SCAN single point with Bader charges (9 atoms, 1,029 k-points): 23 s on 4 vCPUs (AMD EPYC)."]}}